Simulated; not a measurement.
{"formula": "Ag2InBSe4", "space_group": "I-4", "property": "Pockels effect", "method": {"name": "r²SCAN perturbation theory for χ⁽²⁾, the Raman tensors, the Born charges and the vibrations at Γ, in a clamped cell at 0 K and at low optical frequency", "program": "The DFT code, with our own scripts for combining those by Veithen, Gonze and Ghosez's formula", "known_error": "In our tests on three crystals whose gaps in r²SCAN are under 1.5 eV, CdSe's r was 0.9 times the measured one, GaAs's 1.4 times, and CuCl's had the wrong sign."}, "notes": ["r is in Voigt's notation, with x, y and z along a, b and c. Symmetry gives the entries that aren't listed, and all change sign in the inverted crystal.", "Each largest value is over all polarisations of the light and directions of the field. The field's sense, which isn't given, is the one that makes r positive, and its parts' signs follow that.", "A field E changes the refractive index n by −n³rE/2.", "The remaining notes are on the crystal's structure and ground state.", "r²SCAN puts Cu's and Ag's filled d levels too high, so such a compound's gap is typically 0.6 to 1.1 eV too narrow, and can close."], "structure": {"cell": {"a": 5.929, "c": 10.691}, "sites": [["Ag", "2a", 0, 0, 0], ["Ag", "2c", 0, 0.5, 0.25], ["In", "2b", 0, 0, 0.5], ["B", "2d", 0, 0.5, 0.75], ["Se", "8g", 0.2073, 0.2938, 0.8573]], "relaxed_in": "r²SCAN", "starting_structure": "a calculated one, made by putting other elements into a structure from the Materials Project or the Crystallography Open Database and relaxing it with the learned potential PET-OMat"}, "values": {"largest_r_pm_per_V": 5.79, "largest_n3r_pm_per_V": 136, "largest_n3r_over_the_permittivity_along_the_field_pm_per_V": 11.9, "of_the_largest_r": {"light_polarised": "at θ = 51° from z and φ = 18° from x", "field": "at θ = 64° from z and φ = 24° from x", "electrons_part_pm_per_V": 4.62, "ions_part_pm_per_V": 1.17, "clamped_permittivity_along_the_field": 11.4, "vibrations_that_give_most": [{"frequency_cm-1": 125, "part_pm_per_V": 1.2, "kinetic_energy": "54% on Se, 32% on Ag and 12% on In"}]}, "r_pm_per_V": {"r51": 3.94, "r41": 3.53, "r13": 3.49, "r63": 2.5}, "electrons_parts_pm_per_V": {"r51": 3.56, "r41": 2.07, "r13": 3.51, "r63": 2.04}, "ions_parts_pm_per_V": {"r51": 0.38, "r41": 1.46, "r13": -0.02, "r63": 0.46}, "refractive_indices_for_light_polarised": {"across c": 2.869, "along c": 2.848}}, "ground_state": {"method": "r²SCAN", "program": "dft", "energy_above_hull_meV_per_atom": 32, "magnetic_order": "none"}, "notes_on_the_results": {"notes": ["The electrons' response keeps r²SCAN's own gap, which is about 1.0 eV on its k-mesh, though a mesh can miss the band edges. The cell is clamped, as above its acoustic resonances, so the part that a piezoelectric strain adds is left out.", "The product n³r is largest for about the same light and field as r.", "The ratio of n³r to the clamped permittivity along the field is largest for about the same light and field as r."]}, "run_times": {"this_property": ["r²SCAN DFPT Raman tensors and χ⁽²⁾ with their ground state (8 atoms, 4×4×4 k-mesh, 9×9×9 k-mesh for the density and further k-points of its own for the field's response): 17 min on 16 vCPUs (AMD EPYC).", "r²SCAN DFPT Γ-point phonons, permittivity and Born charges with their ground state (8 atoms, 128 k-points, 432-point k-mesh for the density and further k-points of its own for the field's response): 98 s on 16 vCPUs (AMD EPYC).", "Together these used 5.1 vCPU-hours."]}}